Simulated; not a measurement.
{"what": "Modifying a surface, as before an etch: added HBr, on bare hexagonal La₂O₃(0001)", "coverage": "4 HBr molecules in the cell, which is 3.3 per nm², or 4/9 for each (1×1) cell of the unreconstructed face", "series": "The coverage changes, through 1, 2, 4, 7, 9 and 14 in the cell.", "method": "Plane-wave PAW DFT in our DFT code, with a smooth cutoff centred on 570 eV, a Γ-centred 2×2 mesh, a dipole correction, and Gaussian smearing of 0.02 eV, extrapolated to zero. Slabs and gases were relaxed in r²SCAN+rVV10. RPBE, rev-vdW-DF2 and HSE06 are single points on the r²SCAN+rVV10 structures and lattice, and of those only rev-vdW-DF2 has dispersion. The cell keeps the untreated lattice, so a modified layer can be strained. Energies have no zero-point, thermal or spin–orbit terms, and none is a barrier. Each slab's energy had a search for lower electronic states, spin-polarised ones included (a lighter one in HSE06). Each gas is the lowest of a few shapes, in each functional's own lowest spin, which needn't be the measured ground state.", "starting_surface": "La₃₆O₅₄, over 120.3 Å². The slab was cut from the bulk crystal, with 2 layers of five planes, of which the lowest is held. Its back is bare and relaxed.", "search": "Basin hopping with short anneals, on the learned potentials PET-MAD-XS and PET-MAD-S (1.6), which have no spin, tried 7,463 structures, with the added atoms on the surface, in its bonds and beneath it. From the lowest, 200 more were tried on another learned potential. The lowest structures at a neighbouring coverage (after a further search) and with other added elements were also tried here, first on a learned potential. The structure shown was missed by this coverage's own search, and found by a further search from a neighbouring coverage's lowest. The surface's own atoms could move, but none was added or lost. A structure didn't count if a molecule had come off (but for a hydride that hydrogen bonds hold), if two like added atoms had bonded, if one lay among the held atoms, or if it stood over 6 Å above the starting top. DFT calculated 25 of them and relaxed 19, with PET-MAD-S choosing the optimiser's steps. The lowest in this cell needn't be the real surface's form, nor one that it can reach.", "known_errors": "This surface's values haven't been checked against measurements. On elemental metals, r²SCAN+rVV10 overbound 14 measured adatoms by a mean 12% of their bonds (0.41 eV), and RPBE erred by 5%. Against nine measured enthalpies of reactions among main-group gases, the bare electronic energies were off by a mean 2% (0.16 eV) in r²SCAN+rVV10, 8% in RPBE, 5% in rev-vdW-DF2 and 2% in HSE06. Against four of tungsten's fluorides, which also lack spin–orbit coupling, r²SCAN+rVV10 overbound by a mean 7% (0.9 eV). Removal energies haven't been checked against measurements, and aren't etch rates. They can jump by several eV between coverages, with how well the hole heals. Of about 1,600 whose remaining atoms another calculation also reached, a fifth were over 10% lower with the rest in its lowest known form. RPBE's removal energies can be far below the others'. In one test each on Si, TiN and HfO₂, relaxing the slabs in RPBE at its own volume raised them by 1, 5 and 19% (up to 0.65 eV), which closed under a fifth of that difference. A second search, twice as hard and from another seed, ended over 0.05 eV a cell above or below the first in 3 of 78 plain overlayers, and in 33 of 76 rebuilt layers. Those 33 differed by a median 3% of the mean reaction energy (0.04 eV), and four by over 10%. On the same structures and one k-point, VASP differed from our DFT code by a mean 0.7% in both 173 reaction energies (0.01 eV) and 100 removal energies (0.03 eV). Lower structures can still have been missed. A rebuilt layer's shift of levels depends on the structure that its search ended in, which all the methods share. In 76 such layers a second search moved it by a mean 22% (0.24 eV) in r²SCAN+rVV10, and by up to 2 eV, with a change of sign. It moved 78 plain overlayers' shifts by a mean 4%, and seven of those by 0.05 to 0.5 eV.", "lowest_structure_in_r²SCAN+rVV10": "Back bonds broken in the cell: 23. Added atoms that lie beneath a neighbour, other than H on N, O or a halogen: 0. Atoms other than H, N, O, S and halogens that lie over 1.2 Å from the starting places that they best match: 9 La (up to 2.3 Å). With so many moved, another matching of the atoms could give far fewer broken and new bonds. Still whole: 0 of the 4 HBr. New bonds among the surface's own atoms: 10 La–O.", "reaction_energies_eV (negative is downhill)": [{"reaction": "HBr(g) → HBr(surface, split or whole)", "mean_from_the_starting_surface": {"r²SCAN+rVV10": -2.56, "RPBE": -2.07, "rev-vdW-DF2": -2.3, "HSE06": -2.6}, "methods_on_its_sign": "they agree", "mean_from_2_to_4_in_the_cell": {"r²SCAN+rVV10": -2.9, "RPBE": -2.76, "rev-vdW-DF2": -2.7, "HSE06": -3.16}}], "taking_off_an_atom": {"about": "The energy to take one atom of the surface into the gas, alone or with ligands from within 5 Å. PET-MAD-S ranked up to 12 unlike atoms that have enough within that reach, mostly with only their own and the nearest others, and DFT relaxed what the easiest of those left behind. That had no further search, so each value is an upper bound on its reaction's energy in this cell. A lone atom was taken from a modified site. Bonds and moves are net changes, since a like atom can drop into the hole. Only these products were tried.", "from_this_surface": [{"leaves_as": "LaBr₃(g)", "its_unpaired_electrons_in_r²SCAN+rVV10": 0, "energy_eV": {"r²SCAN+rVV10": 8.39, "RPBE": 5.28, "rev-vdW-DF2": 7.67, "HSE06": 6.95}, "methods_on_the_sign": "they agree", "bonds_cut": {"La–O": 4, "La–Br": 8}, "its_ligands": "It had 1 of its 3 ligands, and took 2 from other atoms.", "atoms_tried": 2, "largest_move_of_the_rest_Å": 2.66, "with_the_rest_in_its_lowest_known_form": {"about": "Another calculation reached a lower structure of the remaining atoms, by taking LaBr₃ off the surface with added HBr (4 in the cell), in another structure of that surface. Getting there from this one may take several hops, which weren't calculated.", "energy_eV": {"r²SCAN+rVV10": 8.12, "RPBE": 6.05, "rev-vdW-DF2": 7.61, "HSE06": 7.33}}}, {"leaves_as": "H₂O(g)", "its_unpaired_electrons_in_r²SCAN+rVV10": 0, "energy_eV": {"r²SCAN+rVV10": 2.58, "RPBE": 1.71, "rev-vdW-DF2": 2.33, "HSE06": 2.23}, "methods_on_the_sign": "they agree", "bonds_cut": {"La–O": 3, "O–H": 1}, "its_ligands": "It had 1 of its 2 ligands, and took 1 from other atoms.", "atoms_tried": 7, "largest_move_of_the_rest_Å": 0.42}]}, "the_modified_layer": {"about": "All in r²SCAN+rVV10, as means over each group. For the surface's own atoms, two numbers are the values before and after the modification. Bonds are judged by distance. A back bond joins two of the starting surface's atoms, other than H and terminal groups, and counts as broken once it's 25% longer or another atom has gone into it. ICOHP (more negative for a stronger covalent bond, and not a bond energy) and the bond order ICOBI come from our DFT code's own, still provisional projection, and compare only between bonds of the same elements. Bader's charges are left out where their basins are in doubt. Löwdin's depend on the projection, and show only trends. An H on an anion can lie near enough to La to count as bonded to it, here and in the removals, which is only a contact.", "added_atoms": [{"atoms": "4 Br, bonded to 3 La", "height_over_those_Å": 2.17, "Bader_charge_e": -0.76, "Löwdin_charge_e": -0.36, "Br–La": {"length_Å": 3.176, "range_Å": [3.11, 3.28], "ICOHP_eV": -1.99, "ICOBI": 0.33}}, {"atoms": "4 H, bonded to 1 O", "height_over_those_Å": 0.92, "Bader_charge_e": 0.57, "Löwdin_charge_e": 0.39, "H–O": {"length_Å": 0.963, "ICOHP_eV": -9.38, "ICOBI": 0.82}}], "lowest_and_highest_added_atom_over_the_starting_top_Å": [1.97, 2.17], "mean_distance_to_the_nearest_like_added_atom_Å": {"Br": 3.98, "H": 3.87}, "the_surface's_atoms": [{"atoms": "6 La, bonded to 1 Br of the added atoms", "rise_Å": 0.44, "Bader_charge_e": [2.09, 2.08], "change_of_Löwdin_charge_e": -0.08, "back_bonds_an_atom": {"before": 6.0, "kept": 4.3, "broken": 1.7, "new": {"O": 0.8}}, "kept_back_bonds": {"to": "O", "length_Å": [2.506, 2.43], "ICOHP_eV": [-3.45, -3.79], "ICOBI": [0.525, 0.546]}}, {"atoms": "3 La, bonded to 2 Br of the added atoms", "rise_Å": 0.56, "Bader_charge_e": [2.09, 2.07], "change_of_Löwdin_charge_e": -0.13, "back_bonds_an_atom": {"before": 6.0, "kept": 4.3, "broken": 1.7}, "kept_back_bonds": {"to": "O", "length_Å": [2.52, 2.394], "ICOHP_eV": [-3.34, -4.05], "ICOBI": [0.511, 0.592]}}, {"atoms": "4 O, bonded to 1 H of the added atoms", "rise_Å": 1.11, "Bader_charge_e": [-1.38, -1.33], "change_of_Löwdin_charge_e": -0.06, "back_bonds_an_atom": {"before": 3.0, "kept": 3.0}, "kept_back_bonds": {"to": "La", "length_Å": [2.348, 2.554], "ICOHP_eV": [-4.56, -2.66], "ICOBI": [0.679, 0.352]}}], "broken_back_bonds_in_the_cell": 23}, "levels_eV": {"about": "The edges are the highest filled and lowest empty levels on the mesh, from the vacuum over the top face. The whole slab's are often states of its untreated back, so the upper half's take only levels with a third or more of their weight above about the starting slab's middle, and can jump by 1 eV or more as a level crosses that share. They are a thin slab's, which may be surface states, and aren't the bulk's ionisation energy or electron affinity.", "edges": {"r²SCAN+rVV10": {"before": {"whole_slab": [-5.77, -1.34], "upper_half": [-5.77, -1.35]}, "after": {"whole_slab": [-5.72, -2.58], "upper_half": [-6.05, -2.58]}}, "HSE06": {"before": {"whole_slab": [-6.39, -1.05], "upper_half": [-6.39, -1.05]}, "after": {"whole_slab": [-6.28, -2.21], "upper_half": [-6.28, -2.21]}}}, "rise_of_the_vacuum_level_over_the_held_atoms'_potential": {"r²SCAN+rVV10": -0.08, "RPBE": 0.04, "rev-vdW-DF2": -0.11, "HSE06": -0.15}}, "other_structures": {"others_that_r²SCAN+rVV10_relaxed_to_within_0.01_to_0.2_eV_a_cell": 3, "some_with_other_sites_or_bonds (which needn't be the next lowest)": [{"r²SCAN+rVV10_energy_above_this_one_eV_a_cell": 0.36, "added_atoms": "4 Br bonded to 3 La; 4 H bonded to 1 O. Broken bonds of the surface's own: 15. New ones: 11."}, {"r²SCAN+rVV10_energy_above_this_one_eV_a_cell": 0.45, "added_atoms": "4 Br bonded to 3 La; 4 H bonded to 1 O. Broken bonds of the surface's own: 10. New ones: 11."}, {"r²SCAN+rVV10_energy_above_this_one_eV_a_cell": 0.89, "added_atoms": "4 H bonded to 1 O; 2 Br bonded to 2 La; 2 Br bonded to 3 La. Broken bonds of the surface's own: 4. New ones: 6."}]}, "structure": {"about": "Relaxed in r²SCAN+rVV10, in Cartesian Å, and without its 54 deepest atoms.", "cell": [[11.786, 0.0, 0.0], [-5.893, 10.207, 0.0], [0.0, 0.0, 30.0]], "added": ["H 5.67 8.25 14.44", "Br 1.79 7.81 14.40", "Br 4.11 4.55 14.36", "Br 1.93 0.91 14.29", "Br 7.94 4.35 14.28", "H -0.29 4.78 14.27", "H 10.16 1.30 14.25", "H 5.50 1.49 14.25"], "others": ["O 5.74 8.04 13.50", "O 5.77 1.23 13.36", "O -0.10 4.61 13.34", "O 9.92 1.15 13.33", "La 7.80 0.08 12.49", "La 1.92 3.45 12.45", "La 7.69 6.83 12.42", "La 3.91 6.86 12.30", "La 5.83 10.18 11.96", "La -1.91 3.38 11.96", "La 5.87 3.35 11.93", "La 3.95 0.08 11.92", "La 0.00 6.75 11.89", "O 0.10 9.10 11.55", "O -3.88 8.88 11.55", "O -2.23 5.88 11.52", "O 3.72 2.41 11.44", "O 0.24 2.36 11.42", "O 2.15 5.59 11.40", "O 7.83 2.06 11.39", "O 3.64 8.95 11.38", "O 5.86 5.92 11.37", "O 5.86 10.19 9.77", "O -1.95 3.43 9.76", "O 5.90 3.41 9.75", "O 3.94 0.02 9.74", "O -0.01 6.75 9.73", "La 7.85 2.39 8.73", "La -0.10 2.20 8.73", "La -3.93 9.21 8.73", "La -0.12 9.00 8.72", "La 4.04 2.20 8.71", "La -1.87 5.61 8.71", "La 4.02 9.11 8.69", "La 5.87 5.56 8.67", "La 1.88 5.73 8.67"]}, "run_times": ["r²SCAN+rVV10 relaxation of the starting surface in our DFT code, with other functionals' single points (90 atoms): 2,592 s on 16 vCPUs (Intel Xeon).", "r²SCAN+rVV10 relaxations of a gas in our DFT code, with other functionals' single points, 3 runs (2 to 4 atoms): 69 to 800 s each on 8 vCPUs (AMD EPYC).", "relaxations with the treatment undone, on the learned potential PET-MAD-S (1.6): 24 s on 16 vCPUs (AMD EPYC 9755).", "HSE06 single points in our DFT code, from r²SCAN+rVV10's states, 2 runs (90 to 98 atoms): 48 to 126 s each on one H100.", "basin hopping on the learned potentials PET-MAD-XS and PET-MAD-S (1.6), 4 runs (98 atoms): 1,678 to 2,038 s each on 16 vCPUs (AMD EPYC, Intel Xeon).", "random changes to structures, with no calculation: 9 s on 4 vCPUs (Intel Xeon).", "relaxations with a learned potential, and not DFT, 4 runs (98 atoms): 2 to 21 s each on one shared H100.", "r²SCAN+rVV10 relaxations of a coverage's candidates in our DFT code, with other functionals' single points, 3 runs (98 atoms): 1,086 to 6,522 s each on 16 vCPUs (AMD EPYC 9755, Intel Xeon).", "r²SCAN+rVV10 relaxations of the surfaces that products leave behind, in our DFT code, with other functionals' single points (95 atoms): 2,739 s on 16 vCPUs (AMD EPYC 9755)."]}